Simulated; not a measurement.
{"formula": "AgNiF3", "space_group": "R-3c", "property": "relaxed structure and formation energy", "method": {"name": "r²SCAN+U (U = 2.4 eV on Ni)", "program": "dft", "known_error": "On oxides and halides with a U in our tests, it missed measured formation enthalpies by 0.03 eV per atom and volumes by 1% on average. Its competing phases and elements may have used any of our builds. Put on one zero, their energies agreed within 0.13 meV per atom in nine of ten, but about one magnetic run in fifty ended in another state."}, "notes": ["A learned potential took the relaxation's first steps, and DFT finished it. No distortion of lower symmetry was looked for, except any that an order of spins or orbitals brings, so the crystal may be unstable against one.", "The hull is built from a list of measured and predicted phases of these elements, in the same method. Most of those were relaxed by a learned potential and then loosely by DFT, which in a few left the potential's cell as it was.", "The energies of the metals with a U, and of O₂, F₂ and Cl₂, each have a shift that is fitted to measured formation enthalpies.", "In our tests on fluorides of Cr and Co, the method favoured the metal's higher valence by about 0.2 eV per metal atom, which bears on the energy above the hull.", "The formation energy is relative to fcc Ag, Ni's fitted energy and F₂'s fitted energy.", "In our tests on five chlorides and bromides, the gap in r²SCAN with a U was up to 1.5 eV too narrow. We have tested no fluoride, whose gap may be several eV too narrow.", "r²SCAN+U can choose the wrong magnetic order, or give one to a crystal that really has none."], "values": {"formation_energy_eV_per_atom": -1.865, "energy_above_hull_meV_per_atom": 0, "band_gap_eV": 2.5, "gap_is_direct": false, "least_direct_gap_eV": 2.73, "density_g_per_cm3": 6.1, "volume_Å3_per_atom": 12.17, "magnetic_order": "antiferromagnetic", "kind_of_order_is_decided_in_this_method": true, "net_moment_μB_per_formula_unit": 0.0, "dimensions_of_bonding": 3, "is_polar": false, "nearest_neighbours_Å": {"Ni–F": 2.01, "Ag–F": 2.4}, "neighbours": {"Ag": "9 F (3 at 2.40 and 6 at 2.79 Å) [3 more F at 3.20 Å]", "Ni": "6 F at 2.01 Å [NiF₆ octahedron]", "F": "2 Ni at 2.01 Å (157° apart) and 3 Ag (1 at 2.40 and 2 at 2.79 Å)"}, "shortest_distances_of_other_pairs_Å": {"Ag–Ni": 3.36, "Ag–Ag": 3.93, "Ni–Ni": 3.93}, "lowest_mixture_of_other_formulas": [{"formula": "Ag2NiF4", "space_group": "Pbam", "share_of_atoms": 0.7, "formation_energy_eV_per_atom": -1.667, "structure_is_from": "Alexandria"}, {"formula": "NiF2", "space_group": "P4_2/mnm", "share_of_atoms": 0.3, "formation_energy_eV_per_atom": -2.309, "structure_is_from": "the Materials Project"}], "energy_above_that_mixture_meV_per_atom": -6}, "structure": {"cell": {"a": 5.597, "c": 13.457}, "sites": [["Ag", "6a", 0, 0, 0.25], ["Ni", "6b", 0, 0, 0], ["F", "18e", 0.4283, 0, 0.25]], "relaxed_in": "r²SCAN+U (U = 2.4 eV on Ni)", "before_relaxation": {"source": "a calculated one from the Alexandria database", "space_group": "R-3c", "cell": {"a": 5.654, "c": 13.752}, "sites": [["Ag", "6a", 0, 0, 0.25], ["Ni", "6b", 0, 0, 0], ["F", "18e", 0.4287, 0, 0.25]]}}, "notes_on_the_results": {"notes": ["Through its 9 F, Ag shares faces with 2 Ni, edges with 6 Ag and 6 Ni, and corners with 6 Ag. Through its 6 F, Ni shares faces with 2 Ag, edges with 6 Ag, and corners with 6 Ni (Ni–F–Ni 157°).", "Another structure of this formula, one from our own calculations in space group Pnma, lies 2 meV per atom below the crystal, which counts as a tie, and has nearly the same volume.", "Occupations of the d shells' natural orbitals, out of 1 for each spin, with U = 2.4 eV on Ni: Ni, majority 1.00 × 3, 0.99 × 2 and minority 1.00 × 3, 0.10 × 2.", "The band gap is indirect, from the zone-boundary point k = (0, 0.5, 1) to Γ. The least direct gap lies at Γ. Here k is in the reciprocal axes of the conventional cell."]}, "run_times": {"relaxation_and_ground_state": ["The learned potential PET-OMat, first guess at the structure, which DFT may not use (10 atoms): 11 s on 4 vCPUs (AMD EPYC).", "r²SCAN+U single point, 10 runs: from 6 s (10 atoms, 4×4×4 k-mesh, light settings) to 19 s (10 atoms, 7×7×7 k-mesh, spin-polarised) on 4 vCPUs (AMD EPYC), summing to 2.3 min.", "r²SCAN+U relaxation (10 atoms, 4×4×4 k-mesh, spin-polarised, 5 steps): 15 s on 4 vCPUs (AMD EPYC).", "r²SCAN+U single point with band energies, 2 runs (10 atoms, 7×7×7 k-mesh, spin-polarised): 8 s (bands at 31 k-points) and 10 s (bands at 89 k-points) on 16 vCPUs (AMD EPYC).", "Together these used 16 vCPU-minutes."]}}